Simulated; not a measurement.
{"formula": "MgGaAlTe4", "space_group": "I-4", "property": "Seebeck coefficient against doping and temperature", "of": {"carriers": "holes"}, "method": {"name": "Boltzmann equation at a constant relaxation time, on r²SCAN's bands with spin–orbit coupling and without rVV10", "program": "The DFT code and BoltzTraP2 26.3.1", "known_error": "In our only tests with gaps over 1 eV in r²SCAN, on three oxides and TiCoSb, whose gaps reach 2.2 eV, it fell short of all 14 measured coefficients, typically by a third."}, "notes": ["BoltzTraP2 interpolated the bands from 172 k-points that symmetry leaves distinct, and misses further points near the edges by about 1 meV.", "Each mass is that of one parabolic band with as many holes and the same conductivity or Seebeck coefficient.", "The values without an axis are for grains of all orientations side by side.", "While one sign of carrier conducts, the coefficient depends on how the relaxation time changes with energy, and not on its length. The second set of values has scattering in proportion to the density of states, which in doped crystals missed measurements by more, nearly always falling short, and sometimes had the wrong sign.", "The highest power factor is sought among the dopings of 10¹⁷ to 10²¹ per cm³ that give the coefficient the carriers' own sign, and leave the Fermi level within 0.5 eV of the gap.", "Doping only moves the Fermi level in the static crystal's bands, which is crude at 10²¹ per cm³. Phonon drag and polarons are left out, and whether the crystal can be so doped or so heated isn't calculated.", "The remaining notes are on the crystal's structure and ground state.", "The gap in r²SCAN+rVV10 is typically 20 to 30% too narrow, by our tests.", "With spin–orbit coupling a gap in r²SCAN+rVV10 is usually too narrow, so it needn't be nearer the real one than the gap without."], "values": {"net_doping_per_cm3": [1e+18, 1e+19, 1e+20, 1e+21], "seebeck_coefficient_microvolt_per_K": {"300 K": [517, 325, 157, 50], "600 K": [631, 434, 244, 93], "900 K": [691, 494, 299, 127]}, "seebeck_coefficient_with_scattering_by_density_of_states_microvolt_per_K": {"300 K": [397, 215, 94, 15], "600 K": [537, 342, 166, 34], "900 K": [606, 409, 219, 60]}, "seebeck_coefficient_by_axis_microvolt_per_K": {"a": {"300 K": [512, 321, 156, 48], "600 K": [628, 431, 242, 88], "900 K": [686, 488, 294, 119]}, "c": {"300 K": [527, 333, 159, 52], "600 K": [636, 439, 249, 102], "900 K": [701, 503, 309, 141]}}, "conductivity_over_relaxation_time_1e18_per_ohm_m_s": {"300 K": [0.034, 0.33, 3.2, 26], "600 K": [0.03, 0.3, 2.9, 24], "900 K": [0.026, 0.26, 2.6, 22]}, "conductivity_over_relaxation_time_by_axis_1e18_per_ohm_m_s": {"a": {"300 K": [0.034, 0.33, 3.1, 25], "600 K": [0.029, 0.29, 2.8, 23], "900 K": [0.025, 0.25, 2.5, 20]}, "c": {"300 K": [0.034, 0.34, 3.3, 29], "600 K": [0.032, 0.32, 3.1, 27], "900 K": [0.029, 0.29, 2.8, 25]}}, "undoped_seebeck_coefficient_microvolt_per_K": {"900 K": -300}, "undoped_seebeck_coefficient_with_scattering_by_density_of_states_microvolt_per_K": {"900 K": -765}, "undoped_seebeck_coefficient_by_axis_microvolt_per_K": {"a": {"900 K": -304}, "c": {"900 K": -293}}, "undoped_conductivity_over_relaxation_time_1e18_per_ohm_m_s": {"900 K": 0.00048}, "undoped_conductivity_over_relaxation_time_by_axis_1e18_per_ohm_m_s": {"a": {"900 K": 0.00046}, "c": {"900 K": 0.00053}}, "undoped_carriers_of_each_sign_per_cm3": {"900 K": 5800000000000000.0}, "fermi_level_below_the_valence_band_top_eV": {"300 K": [-0.08, -0.02, 0.06, 0.24], "600 K": [-0.23, -0.11, 0.02, 0.22], "900 K": [-0.41, -0.23, -0.05, 0.19]}, "conductivity_mass_in_electron_masses": {"300 K": [0.84, 0.85, 0.89, 1.1], "600 K": [0.94, 0.94, 0.96, 1.2], "900 K": [1.1, 1.1, 1.1, 1.3]}, "seebeck_mass_in_electron_masses": {"300 K": [1.2, 1.2, 1.4, 1.7], "600 K": [1.5, 1.5, 1.5, 1.7], "900 K": [1.5, 1.5, 1.6, 1.6]}, "highest_power_factor_over_relaxation_time_1e10_W_per_m_K2_s": {"300 K": 8.2, "600 K": 23, "900 K": 37}, "doping_at_that_power_factor_per_cm3": {"300 K": 2e+20, "600 K": 5e+20, "900 K": 6e+20}, "seebeck_coefficient_at_that_power_factor_microvolt_per_K": {"300 K": 120, "600 K": 134, "900 K": 158}, "gap_of_these_bands_eV": 1.49}, "structure": {"cell": {"a": 6.186, "c": 11.712}, "sites": [["Mg", "2a", 0, 0, 0], ["Ga", "2b", 0, 0, 0.5], ["Al", "2c", 0, 0.5, 0.25], ["Te", "8g", 0.2284, 0.2477, 0.637]], "relaxed_in": "r²SCAN+rVV10", "starting_structure": "a calculated one, made by putting other elements into a structure from the Materials Project or the Crystallography Open Database and relaxing it with the learned potential PET-OMat"}, "ground_state": {"method": "r²SCAN+rVV10", "program": "dft", "energy_above_hull_meV_per_atom": 0, "magnetic_order": "none"}, "notes_on_the_results": {"notes": ["The bands have a gap of 1.49 eV, against a gap of 1.75 eV without spin–orbit coupling.", "Within 0.3 eV of their top, the valence bands have maxima at Γ (one valley) and at Γ (one valley, 0.05 eV lower).", "The undoped values hang on the gap, and the coefficient above all on the assumption that electrons and holes have the same relaxation time. At 900 K they hold only for a perfect crystal, since a real one's defects can outnumber so few carriers. At 300 and 600 K the gap is too wide for the sums to give them."]}, "run_times": {"this_property": ["r²SCAN single point, 2 runs (7 atoms): 9 s (4×4×4 k-mesh) and 12 s (200 k-points) on 4 vCPUs (AMD EPYC).", "r²SCAN single point with band energies, 2 runs (7 atoms, 4×4×4 k-mesh): 7 s (bands at 12 k-points) and 17 s (bands at 62 k-points) on 4 vCPUs (AMD EPYC).", "r²SCAN+SOC single point with band energies, 3 runs (7 atoms, 4×4×4 k-mesh): from 19 s (bands at 34 k-points) to 34 s (bands at 110 k-points) on 16 vCPUs (Intel Xeon), summing to 74 s.", "BoltzTraP2, band interpolation and Boltzmann transport (7 atoms, 14 bands, 172 irreducible k-points): 7 s on 4 vCPUs (AMD EPYC).", "BoltzTraP2, band interpolation and search for valleys (7 atoms, 14 bands, 172 irreducible k-points): 3 s on 4 vCPUs (AMD EPYC).", "Together these used 23 vCPU-minutes."]}}